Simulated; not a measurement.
{"material": "amorphous SiO₂/largely crystalline HfO₂ with an oxide layer of 75% Sc and 25% Be", "family": "dipole layers between amorphous silica and largely crystalline hafnia", "design": {"dopant": "Be", "codopant": "Sc", "share": 75}, "added_cations_1e14_per_cm2": {"Be": 1.81, "Sc": 5.44}, "method": "Learned potentials made this structure. NEP89 quenched the two films, and PET-MAD relaxed them, and then, with every mass set to 25 u, melted the middle of the stack at 5000 K, held it at 3200 K for 4.5 ps, cooled it to 1400 K in 9 ps and then to 100 K, and relaxed it. r²SCAN at 500 eV (PAW, Γ point, dipole correction) then relaxed it for up to 12 steps, towards 0.12 eV/Å. Atoms tagged 0 stayed where the potentials put them, and those tagged 2 moved as one body. The undoped stacks' and crystalline oxides' values were calculated beforehand in the DFT code, with the same PAW files. A threshold shift is the vacuum step of a blank, which is the same stack with a layer of HfO₂, less this stack's.", "check_against_measurements": "This method missed its check: for six elements, differences between mean shifts were 0.32 V off, where 0.25 was allowed and predicting no change gives 0.44. That supports a large change's direction, and not its size. The other quantities are unchecked. No measured shift was compared for Be. Measured with Sc alone, in other stacks: −0.05 V for a whole film of its oxide, with fixed charge taken out (Adachi et al., ECS Transactions 11(4), 157, 2007).", "limits": "There is no silicon channel, gate metal or fixed charge, and the layer was put at the interface by hand. The potentials have no explicit long-range electrostatics. PET-MAD's energies favour large dipoles more than r²SCAN's do, so it probably exaggerates differences between layers. The slab's free faces can set its gap. The melt's height is fixed by an assumed volume for each oxide, which the added thickness mostly repeats.", "note": "This is one small glass. Its step scatters from glass to glass by 0.6 to 1.2 V, depending on the layer, so only the mean of many is a prediction. A state's shares are as the DFT code divides it among the atoms, and another division would give other shares.", "zero_of_the_shifts": "The blank only adds HfO₂ to HfO₂, which should shift nothing, yet its vacuum step lies 0.26 ± 0.05 V from that of the stack with no layer, for an unknown cause. So the zero of these shifts is unsure by about that much, and those from the blank were mostly more negative than the measured ones. This layer's mean shift is negative from the blank and positive from the stack with no layer, so the calculation doesn't show which way it moves a threshold.", "threshold_shift_of_all_cells_V": {"mean": -0.103, "standard_error": 0.061, "cells": 128, "mean_from_the_stack_with_no_layer": 0.162}, "r2SCAN": {"vacuum_step_hafnia_less_silica_eV": 1.274, "slab_gap_eV": 3.557, "highest_filled_state_shares": {"Si": 0.0, "O": 0.95, "Hf": 0.05, "Sc": 0.0, "Be": 0.0}, "lowest_empty_state_shares": {"Si": 0.05, "O": 0.34, "Hf": 0.05, "Sc": 0.56, "Be": 0.0}, "threshold_shift_V": -1.671, "largest_force_left_eV_per_angstrom": 0.11, "dopants": {"Be": {"effective_coordination_number": 3.43, "oxygen_bond_angstrom": 1.587, "share_of_its_oxygens_on_Si": 0.0, "share_of_its_oxygens_on_Hf": 1.0}, "Sc": {"effective_coordination_number": 4.89, "oxygen_bond_angstrom": 2.059, "share_of_its_oxygens_on_Si": 0.48, "share_of_its_oxygens_on_Hf": 0.67}}, "Si_O_Si_bridges": 42, "oxygens_on_one_Si": 12, "O_O_bonds": 0}, "structure_from_the_learned_potentials": {"cell_angstrom": [10.5, 10.5, 29.0], "elements": "Si O O Si Si Si Si O O Si Si O Si O O O O O O Si O O Si O O O O Si O Si O Si O O O O O O Si O O O Si O Si O Si Si O Si O Si Si O O Si O O O O O O O Si O Si O O O O O O O O O O Hf O O O O O O Hf Hf O Hf Hf Hf Hf O Hf O O Hf Hf Hf O O O O O O Hf Hf O O O O O O O Hf O O Hf O O O O O Hf O Hf O O O O O O O Hf O Hf O Hf Hf O O O Hf O Hf Hf O Sc Sc O Sc Sc O O O Sc O Be Be O O O O O Sc", "tags": "1110011111001010100011011001101010001010101110000111001010011011011101011112112112111111121112112111212211211121221112212111221212211211211122111111111111111111111", "positions_angstrom": [[5.554, 9.846, 13.889], [8.474, 2.037, 12.376], [2.725, 9.454, 11.812], [3.596, 3.694, 6.434], [5.059, 10.08, 8.254], [8.12, 0.578, 13.038], [7.483, 3.29, 12.026], [0.216, 9.91, 11.866], [1.035, 8.403, 13.802], [3.342, 6.123, 11.186], [6.963, 6.134, 8.022], [6.933, 4.547, 8.312], [9.512, 9.718, 10.782], [4.485, 0.013, 5.044], [7.751, 4.484, 13.102], [4.47, 0.942, 7.558], [0.911, 1.801, 10.871], [0.477, 1.61, 7.701], [4.698, 9.013, 7.106], [1.615, 8.083, 6.893], [2.917, 2.861, 13.77], [10.31, 5.842, 9.132], [4.222, 6.594, 6.387], [7.944, 3.714, 10.538], [8.249, 10.162, 11.713], [10.227, 4.294, 7.043], [6.672, 10.283, 8.421], [4.178, 9.062, 11.22], [5.954, 8.679, 14.958], [5.058, 1.201, 6.041], [4.268, 5.137, 10.225], [3.952, 9.093, 5.642], [9.884, 0.087, 9.496], [4.401, 7.62, 5.106], [2.312, 8.982, 5.684], [0.42, 6.954, 6.821], [1.834, 6.558, 10.666], [8.428, 6.353, 7.319], [4.321, 3.648, 9.549], [5.656, 6.439, 7.129], [9.574, 6.143, 11.444], [4.059, 3.789, 7.982], [1.61, 3.123, 10.409], [3.23, 2.897, 10.518], [7.172, 3.253, 9.184], [4.502, 2.638, 5.59], [7.608, 0.792, 7.522], [0.862, 3.185, 7.518], [8.03, 2.126, 8.393], [8.232, 7.074, 10.806], [0.386, 5.943, 14.237], [0.425, 5.731, 10.614], [9.959, 5.845, 7.56], [2.048, 3.235, 6.418], [9.165, 8.274, 10.212], [10.395, 0.1, 7.955], [7.2, 6.738, 9.561], [1.39, 3.783, 8.945], [3.802, 5.15, 5.786], [4.459, 9.705, 9.732], [5.251, 9.503, 12.34], [8.996, 0.065, 7.093], [1.602, 0.472, 13.728], [7.08, 4.335, 14.651], [0.916, 9.347, 7.694], [1.506, 9.576, 12.857], [5.684, 2.773, 9.623], [4.227, 7.457, 11.142], [6.688, 1.162, 6.206], [5.967, 2.862, 12.223], [2.917, 7.122, 7.302], [0.914, 4.319, 11.309], [3.723, 7.694, 20.559], [1.48, 3.621, 19.269], [9.992, 5.494, 19.149], [6.802, 0.296, 23.956], [7.234, 7.464, 16.289], [4.202, 2.671, 19.715], [8.732, 6.072, 22.316], [0.727, 6.36, 17.124], [3.505, 8.289, 18.059], [9.996, 4.032, 21.575], [5.73, 0.256, 17.265], [7.059, 9.961, 18.785], [1.552, 7.326, 15.481], [3.284, 8.106, 15.326], [1.596, 4.38, 14.274], [9.639, 2.492, 15.593], [0.239, 2.423, 20.622], [5.33, 5.873, 22.826], [3.493, 0.163, 19.699], [5.686, 2.275, 21.057], [6.541, 8.515, 20.055], [3.642, 9.464, 22.784], [5.043, 7.146, 19.262], [10.39, 5.984, 21.09], [7.668, 7.651, 21.61], [2.718, 5.38, 15.64], [7.711, 5.729, 15.151], [5.594, 6.232, 16.82], [6.714, 4.874, 23.8], [7.488, 4.589, 19.378], [0.434, 7.573, 22.08], [5.562, 9.915, 22.766], [7.646, 3.116, 18.242], [8.256, 6.62, 17.756], [7.476, 2.739, 21.866], [6.069, 6.277, 20.963], [7.712, 2.97, 15.235], [9.015, 10.136, 19.287], [2.054, 2.536, 21.701], [5.787, 3.355, 17.404], [2.806, 0.607, 21.529], [6.128, 7.943, 22.936], [3.905, 5.284, 18.816], [4.382, 4.749, 16.822], [5.457, 4.333, 14.684], [6.447, 0.328, 21.149], [4.688, 4.159, 21.803], [0.699, 8.884, 16.727], [3.575, 6.604, 23.328], [3.079, 4.231, 20.536], [0.9, 8.396, 19.436], [2.119, 9.695, 18.535], [8.61, 9.33, 22.227], [9.954, 0.864, 21.671], [3.064, 0.239, 16.979], [8.967, 2.46, 23.906], [0.842, 0.662, 19.37], [1.903, 5.698, 21.294], [4.522, 1.35, 22.352], [0.565, 4.489, 17.711], [9.328, 2.266, 19.162], [8.244, 0.988, 22.787], [5.983, 8.394, 17.737], [10.226, 9.378, 20.937], [8.368, 4.115, 23.001], [3.571, 2.736, 16.552], [9.778, 0.974, 16.868], [6.556, 1.629, 19.137], [2.525, 7.731, 22.084], [1.521, 9.662, 21.832], [4.564, 1.702, 17.972], [4.476, 9.171, 16.495], [9.248, 3.846, 17.076], [2.909, 1.365, 15.196], [0.238, 1.577, 12.657], [8.285, 9.128, 17.131], [8.909, 6.514, 13.611], [4.454, 3.793, 13.031], [4.354, 0.114, 14.661], [6.772, 0.41, 13.821], [8.814, 8.01, 14.896], [9.963, 7.697, 18.177], [3.204, 5.356, 12.622], [9.856, 0.839, 18.594], [8.445, 5.642, 18.876], [7.582, 7.277, 12.234], [9.15, 7.573, 20.192], [9.343, 0.574, 14.138], [0.001, 3.12, 13.808], [1.011, 3.324, 16.02], [9.607, 9.667, 15.762]]}, "structure_after_r2SCAN": {"cell_angstrom": [10.5, 10.5, 29.0], "elements": "Si O O Si Si Si Si O O Si Si O Si O O O O O O Si O O Si O O O O Si O Si O Si O O O O O O Si O O O Si O Si O Si Si O Si O Si Si O O Si O O O O O O O Si O Si O O O O O O O O O O Hf O O O O O O Hf Hf O Hf Hf Hf Hf O Hf O O Hf Hf Hf O O O O O O Hf Hf O O O O O O O Hf O O Hf O O O O O Hf O Hf O O O O O O O Hf O Hf O Hf Hf O O O Hf O Hf Hf O Sc Sc O Sc Sc O O O Sc O Be Be O O O O O Sc", "tags": "1110011111001010100011011001101010001010101110000111001010011011011101011112112112111111121112112111212211211121221112212111221212211211211122111111111111111111111", "positions_angstrom": [[5.548, 9.933, 13.84], [8.474, 2.09, 12.327], [2.718, 9.476, 11.792], [3.596, 3.694, 6.434], [5.059, 10.08, 8.254], [8.118, 0.639, 12.996], [7.492, 3.354, 12.003], [0.217, 9.935, 11.831], [0.996, 8.418, 13.745], [3.367, 6.163, 11.146], [6.963, 6.134, 8.022], [6.933, 4.547, 8.312], [9.508, 9.74, 10.768], [4.485, 0.013, 5.044], [7.767, 4.555, 13.059], [4.47, 0.942, 7.558], [0.934, 1.816, 10.852], [0.477, 1.61, 7.701], [4.698, 9.013, 7.106], [1.615, 8.083, 6.893], [2.884, 2.927, 13.703], [10.31, 5.847, 9.123], [4.222, 6.594, 6.387], [7.961, 3.756, 10.509], [8.247, 10.209, 11.68], [10.227, 4.294, 7.043], [6.672, 10.283, 8.421], [4.172, 9.096, 11.206], [5.951, 8.771, 14.902], [5.058, 1.201, 6.041], [4.298, 5.165, 10.194], [3.952, 9.093, 5.642], [9.886, 0.111, 9.486], [4.401, 7.62, 5.106], [2.312, 8.982, 5.684], [0.42, 6.954, 6.821], [1.861, 6.571, 10.596], [8.428, 6.353, 7.319], [4.34, 3.664, 9.548], [5.656, 6.439, 7.129], [9.601, 6.197, 11.421], [4.059, 3.789, 7.982], [1.625, 3.145, 10.411], [3.246, 2.93, 10.519], [7.177, 3.256, 9.183], [4.502, 2.638, 5.59], [7.608, 0.792, 7.522], [0.862, 3.185, 7.518], [8.03, 2.126, 8.393], [8.238, 7.1, 10.789], [0.375, 5.989, 14.204], [0.445, 5.759, 10.598], [9.959, 5.845, 7.56], [2.048, 3.235, 6.418], [9.144, 8.308, 10.173], [10.395, 0.1, 7.955], [7.201, 6.748, 9.547], [1.39, 3.783, 8.945], [3.802, 5.15, 5.786], [4.436, 9.726, 9.711], [5.255, 9.575, 12.292], [8.996, 0.065, 7.093], [1.584, 0.497, 13.696], [7.075, 4.413, 14.601], [0.916, 9.347, 7.694], [1.493, 9.602, 12.832], [5.69, 2.766, 9.602], [4.247, 7.497, 11.103], [6.688, 1.162, 6.206], [5.97, 2.949, 12.173], [2.917, 7.122, 7.302], [0.923, 4.347, 11.297], [3.67, 7.803, 20.473], [1.45, 3.714, 19.201], [9.947, 5.581, 19.087], [6.762, 0.394, 23.884], [7.21, 7.544, 16.233], [4.148, 2.752, 19.642], [8.692, 6.171, 22.244], [0.714, 6.435, 17.075], [3.459, 8.367, 17.961], [9.956, 4.13, 21.502], [5.706, 0.344, 17.195], [7.029, 10.057, 18.728], [1.558, 7.398, 15.44], [3.267, 8.213, 15.225], [1.586, 4.434, 14.265], [9.618, 2.574, 15.554], [0.202, 2.524, 20.567], [5.289, 5.971, 22.753], [3.463, 0.228, 19.638], [5.639, 2.38, 20.991], [6.497, 8.624, 19.992], [3.602, 9.562, 22.712], [5.009, 7.245, 19.214], [10.351, 6.08, 21.033], [7.628, 7.749, 21.538], [2.712, 5.471, 15.589], [7.712, 5.799, 15.113], [5.554, 6.336, 16.697], [6.674, 4.972, 23.728], [7.461, 4.677, 19.33], [0.394, 7.672, 22.008], [5.522, 10.013, 22.693], [7.622, 3.217, 18.19], [8.216, 6.7, 17.702], [7.436, 2.837, 21.794], [6.028, 6.372, 20.878], [7.692, 3.032, 15.163], [8.97, 10.256, 19.235], [2.014, 2.634, 21.628], [5.773, 3.459, 17.34], [2.766, 0.706, 21.456], [6.087, 8.041, 22.864], [3.901, 5.381, 18.762], [4.366, 4.852, 16.779], [5.455, 4.419, 14.615], [6.407, 0.426, 21.076], [4.648, 4.258, 21.73], [0.685, 8.96, 16.666], [3.535, 6.702, 23.256], [3.039, 4.325, 20.476], [0.859, 8.486, 19.368], [2.091, 9.777, 18.468], [8.57, 9.428, 22.155], [9.914, 0.962, 21.599], [3.038, 0.33, 16.913], [8.926, 2.558, 23.833], [0.817, 0.762, 19.288], [1.862, 5.797, 21.221], [4.482, 1.448, 22.28], [0.514, 4.576, 17.674], [9.316, 2.377, 19.081], [8.204, 1.087, 22.714], [5.954, 8.477, 17.669], [10.185, 9.478, 20.882], [8.328, 4.214, 22.929], [3.579, 2.826, 16.452], [9.755, 1.055, 16.816], [6.517, 1.73, 19.063], [2.485, 7.83, 22.011], [1.48, 9.761, 21.76], [4.552, 1.799, 17.896], [4.453, 9.253, 16.429], [9.201, 3.946, 16.995], [2.891, 1.436, 15.148], [0.237, 1.623, 12.643], [8.266, 9.204, 17.09], [8.933, 6.586, 13.598], [4.443, 3.85, 12.99], [4.343, 0.207, 14.588], [6.76, 0.501, 13.764], [8.8, 8.096, 14.843], [9.943, 7.769, 18.116], [3.213, 5.422, 12.581], [9.835, 0.94, 18.542], [8.406, 5.746, 18.838], [7.583, 7.314, 12.207], [9.105, 7.662, 20.115], [9.341, 0.629, 14.086], [-0.006, 3.166, 13.769], [0.988, 3.402, 15.994], [9.582, 9.744, 15.727]]}, "run_times": ["melt and quench of 2 cells with the learned potential PET-MAD, 64 runs (163 atoms): 2,626 to 5,977 s each on 4 vCPUs (AMD EPYC, Intel Xeon).", "r²SCAN relaxation, 128 runs (163 atoms): 97 to 1,027 s each on 16 vCPUs (AMD EPYC, Intel Xeon).", "HSE06 single point, 4 runs (163 atoms): 608 to 987 s each on 16 vCPUs (AMD EPYC, Intel Xeon)."]}